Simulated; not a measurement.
{"reaction": "[Ag(H₂O)₄]⁺ + C₃H₄N₂ ⇌ [Ag(C₃H₄N₂)(H₂O)₂]⁺ + 2 H₂O", "what": "Binding of C₃H₄N₂, to give Ag(I) with 1 × imidazole, at a net charge of +1", "ligand": {"name": "imidazole", "as_a_neutral_molecule": "C₃H₄N₂", "SMILES_without_its_movable_protons,_and_with_its_donors_numbered": "c1c[n-:1]c[n:2]1"}, "about": "An equilibrium in water at 25 °C and infinite dilution, of the sort that decides what wet etches, cleans and polishes dissolve and keep in solution. A complex here has one central atom, and is given in its lowest form found, with whatever number of bound waters that has. Ions and ligands are crossed to fill series, so many of these species would really precipitate, polymerise or react further, or form too slowly to be seen, and none of that is considered.", "series": ["Binding of C₃H₄N₂, to give M(I) with 1 × imidazole, at a net charge of +1", "Binding of L, with a charge of 0, to give Ag(I) with 1 × L, at a net charge of +1", "Binding of C₃H₄N₂, to give Ag(I) with n × imidazole, at a net charge of +1"], "method": {"solvent": "There are two models of the water, both inside a continuum. The fuller one gives each solute 12 explicit outer waters, beyond any that are bound to its centre. The other has no outer waters. The continuum has no hydrogen bonds, and hydrates small or highly charged ions too weakly, so without outer waters a reaction that neutralises charge is often too favourable by many powers of ten.", "structures": "The learned potential OrbMol-v2, with a cheap continuum and corrections from DFT, searched the number of bound waters, the donors, the protons' places, the shape and the conformation. The lowest forms were then relaxed in B3LYP-D4 by PySCF, in C-PCM water with SMD's radii, with def2-SVP on H to F, def2-TZVP on heavier atoms (less the main groups' f functions), and diffuse functions on N, chalcogens and halogens. They were ranked by their free energy in ωB97M-V, the main method, less 8 kJ/mol for each bound water, which is our estimate of its gain from outer waters. The lowest was given outer waters, as were any close second and any likely form with one or two more bound waters, which may last only among outer ones. The lowest of those was then taken, by that method and the potential's vibrations, or by DFT's own where those were in doubt. It's used in every method. The model with no outer waters uses the form from which that cluster was begun, which needn't be its own lowest. Except under its clusters, a species is described below as it is with no outer waters.", "outer_waters": "The learned potential searched about 250 arrangements of the outer waters on that form, and B3LYP-D4 relaxed the whole of the likeliest cluster in which the solute keeps its protons and ligands. Its vibrations are from one-sided differences of DFT's forces, less the potential's estimate of their anharmonic error. A solute X has the chemical potential of X(H₂O)₁₂, less that of (H₂O)₁₂ at a twelfth of the liquid's concentration. One minimum so stands for the liquid's many arrangements. Bound waters may come off as it relaxes, which leaves more than 12 outer ones, and those further ones are subtracted at water's own chemical potential. The solute's conformation isn't searched again among the waters, so it may keep an inner hydrogen bond that they would really open. A free ligand, or an ion with only water's ligands, usually has the mean of two or three independent searches. Any CCSD(T) value with outer waters is ωB97M-V's, plus what CCSD(T) changes in the reaction without them, in which each proton is for this counted as H₃O⁺ less H₂O. There is none if a species has another form among the waters.", "free_energies": "All methods share the terms for nuclear motion: a rigid rotor with B3LYP-D4's unscaled harmonic vibrations, from differences of its forces, with Grimme's free-rotor entropy for modes under about 100 cm⁻¹. Small imaginary wavenumbers, which waters' nearly free turns often give, count as real. The terms include the spin's multiplicity and the symmetry number, which for a complex and its clusters is that of its donors on the nearest ideal polyhedron, halved if it's chiral and its ligand isn't. A linear complex has the whole molecule's, if that is larger. Other forms, conformers and orbital degeneracy aren't counted. Solutes are at 1 mol/L, and water is the pure liquid.", "energies": "Final energies are single points by PySCF, in the def2-TZVPD basis with density fitting, in SMD's continuum of water at 25 °C, with SMD18's radii for Br and I and at least 2 Å for each metal. Elements past Kr have def2's scalar-relativistic core potentials, and there is no other relativity, no spin–orbit coupling and no counterpoise correction. The second continuum is C-PCM, with 1.2 times the van der Waals radii (1.32 Å for H, and at least 2.4 Å for metals) and no surface tensions. The values in a vacuum are on the same structures. There most ions with two or more negative charges don't bind their last electrons, which only the basis holds in. CCSD(T) is a composite estimate of its basis limit in a vacuum, with ωB97M-V's solvation energy added: Hartree–Fock in quadruple zeta, MP2's correlation extrapolated from triple and quadruple zeta (both by PySCF), and Psi4's DLPNO-CCSD(T) less its local MP2 in triple zeta, with its normal cut-offs, but for a tight one on pairs and looser ones on triples. The bases are jun-cc-pV(n+d)Z for H, B to F and Al to Cl, cc-pwCVnZ for the d block, and aug-cc-pwCVnZ less its highest diffuse shell for the heavier p block, with core potentials from Cu on. The d block's outer cores and the heavier p block's d shells are correlated, and other cores are frozen. On 14 small reactions of ours, the local approximation was 0.014 eV (0.6% of their mean size) from canonical CCSD(T) on average, and at most 0.04 eV (3%), and bound every complex a little too weakly.", "water": "With outer waters, a water molecule's chemical potential is the step from (H₂O)₁₂ to (H₂O)₁₃, by the means of about 16 searches of each. Without them, it's that of one molecule in the continuum, at 55.34 mol/L.", "properties": "Charges, spins and Wiberg's bond orders are of ωB97M-V's orbitals in SMD, in intrinsic atomic orbitals that are built on the free atoms' Hartree–Fock orbitals. The frontier levels are that calculation's too, where the lowest empty one is often a diffuse state, and the dipole is about the centre of mass.", "tests": "Of 464 species that were searched again with twice the starts, 13 came out over 14 kJ/mol lower with outer waters, which is 2.5 powers of ten in a constant, and 13 as much higher. The largest fall was 25 kJ/mol. Of 925 searches of outer waters on ions that had several, 1 ended over 25 kJ/mol above their middle one, or the lower of two. Such a stray is left out, but wouldn't be noticed in a complex with a ligand, which nearly always has only one. In 189 reactions with no outer waters, ωB97M-V/def2-QZVPPD was 2.9 kJ/mol from the main method on average (4.2% of their free energies' mean size). In 189 reactions with no outer waters, ωB97M-V by Psi4 was 0.9 kJ/mol from the main method on average (1.3% of their free energies' mean size).", "runs": "The runs below include those on rival forms, whose warnings needn't apply to the forms that are used."}, "doubts": ["Some of these results are doubtful; see the notes after them."], "results": [{"model": "with 12 outer waters", "equation": "[Ag(H₂O)₄]⁺ + C₃H₄N₂ ⇌ [Ag(C₃H₄N₂)(H₂O)₂]⁺ + 2 H₂O", "known_error": "Against 553 binding constants that were measured, or follow from measured constants, ωB97M-V's values with 12 outer waters were 2.5 powers of ten off on average (50% of their mean size), with a mean error of +1.8. The other methods' average misses were: PBE0-D3(BJ) 3.3, r²SCAN-D4 2.9, CCSD(T) 2.5 (on 131). Between like-charged cases that differ only in the ion or the ligand, the 2741 changes were off by 67% of their measured mean size, and 92% of the 1754 of a power of ten or more had the right sign. Within one oxidation state, the 2708 changes were off by 67% of their measured mean size, and 92% of the 1736 of a power of ten or more had the right sign. The check of ωB97M-V, whose marks were 2 powers of ten, 50% and 85%, was missed. For the 270 with a ligand that we class, like this one, as binding by one donor, the mean error was +0.3, with a standard deviation of 1.9. For the 8 with this case's charges, the mean error was +0.3, with a standard deviation of 1.5. For the 23 with this ion, the mean error was +0.3, with a standard deviation of 2.7. For the 24 with this ligand, the mean error was +1.0, with a standard deviation of 1.2.", "scatter": "Independent searches of one solute's outer waters scatter by about 6 kJ/mol, which here is a standard deviation of about 1.4 in the value.", "log₁₀ K of binding": {"ωB97M-V": 1.7, "PBE0-D3(BJ)": 3.4, "r²SCAN-D4": 3.2}, "agreement": "The 3 methods agree in sign, and span 1.7, or 100% of ωB97M-V's value. They share the structures and the model of the water, whose errors aren't in that spread."}, {"model": "with no outer waters", "equation": "[Ag(H₂O)₅]⁺ + C₃H₄N₂ ⇌ [Ag(C₃H₄N₂)(H₂O)₂]⁺ + 3 H₂O", "known_error": "Against 553 binding constants that were measured, or follow from measured constants, ωB97M-V's values with no outer waters were 9.3 powers of ten off on average (185% of their mean size), with a mean error of +9.3. The other methods' average misses were: PBE0-D3(BJ) 10.0, r²SCAN-D4 10.1, LC-ωPBE-D3(BJ) 10.4, CCSD(T) 9.1 (on 188). Between like-charged cases that differ only in the ion or the ligand, the 2741 changes were off by 121% of their measured mean size, and 93% of the 1754 of a power of ten or more had the right sign. Within one oxidation state, the 2708 changes were off by 120% of their measured mean size, and 93% of the 1736 of a power of ten or more had the right sign. The check of ωB97M-V, whose marks were 2 powers of ten, 50% and 85%, was missed. For the 270 with a ligand that we class, like this one, as binding by one donor, the mean error was +6.9, with a standard deviation of 5.1. For the 8 with this case's charges, the mean error was +3.2, with a standard deviation of 1.3. For the 23 with this ion, the mean error was +4.9, with a standard deviation of 3.1. For the 24 with this ligand, the mean error was +1.2, with a standard deviation of 1.1.", "log₁₀ K of binding": {"ωB97M-V": 5.5, "PBE0-D3(BJ)": 7.2, "r²SCAN-D4": 6.2, "LC-ωPBE-D3(BJ)": 7.9, "CCSD(T)": 8.0}, "agreement": "The 5 methods agree in sign, and span 2.5, or 45% of ωB97M-V's value. They share the structures and the model of the water, whose errors aren't in that spread.", "in_another_continuum": {"ωB97M-V in C-PCM": 4.7}}], "free_energy's_parts_kJ_per_mol": {"ωB97M-V energy in a vacuum": -0.9, "ωB97M-V SMD solvation": -11.5, "B3LYP-D4 nuclear motion, with spin and symmetry": -18.9, "total with no outer waters": -31.3, "ωB97M-V change to the model with outer waters": 21.7, "total with 12 outer waters": -9.5}, "species": [{"species": "[Ag(H₂O)₅]⁺", "spin": "singlet", "coordination_number": 5, "shape": "trigonal bipyramidal", "bonds_to_the_centre": [{"donor": "H₂O", "B3LYP-D4_lengths_Å": [2.478, 2.481, 2.489, 2.504, 2.505], "ωB97M-V_bond_orders": [0.09, 0.09, 0.09, 0.09, 0.09]}], "ωB97M-V_charges_e": {"Ag": 0.76, "H₂O, on average": 0.05}, "most_positive_proton": {"on": "O", "ωB97M-V_charge_e": 0.422, "B3LYP-D4_bond_length_Å": 0.97}, "ωB97M-V_levels_eV": {"highest filled": -9.679, "lowest empty": 0.232}, "ωB97M-V_dipole_D": 1.98, "ωB97M-V_SMD_solvation_energy_kJ_per_mol": -294.4, "CCSD_T1_diagnostic": 0.0101, "B3LYP-D4_zero_point_energy_kJ_per_mol": 302.8, "B3LYP-D4_symmetric_stretch_of_the_bonds_to_the_centre_cm⁻¹": 212, "symmetry_number": 6, "searched": {"relaxations by the learned potential": 264, "constitutions ranked by DFT": 9, "forms that DFT began to relax": 9}, "other_forms": [{"form": "[Ag(H₂O)₄]⁺", "spin": "singlet", "shape": "tetrahedral", "donors": {"H₂O": 4}, "free_energy_above_it_with_no_outer_waters_kJ_per_mol": {"ωB97M-V": -2.3, "PBE0-D3(BJ)": -3.1, "r²SCAN-D4": 1.9, "LC-ωPBE-D3(BJ)": -5.5}}, {"form": "[Ag(H₂O)₃]⁺", "spin": "singlet", "shape": "trigonal planar", "donors": {"H₂O": 3}, "free_energy_above_it_with_no_outer_waters_kJ_per_mol": {"ωB97M-V": -5.5, "PBE0-D3(BJ)": -7.2, "r²SCAN-D4": 1.0, "LC-ωPBE-D3(BJ)": -11.2}}, {"form": "[Ag(H₂O)₂]⁺", "spin": "singlet", "shape": "linear", "donors": {"H₂O": 2}, "free_energy_above_it_with_no_outer_waters_kJ_per_mol": {"ωB97M-V": -3.4, "PBE0-D3(BJ)": -7.4, "r²SCAN-D4": 3.2, "LC-ωPBE-D3(BJ)": -12.3}}], "forms_compared_with_outer_waters": {"about": "Each is from its own search, and as DFT left it. Their free energies are by ωB97M-V and the learned potential's vibrations, and are unsure by about 10 kJ/mol. ", "forms": [{"form": "[Ag(H₂O)₄]⁺", "spin": "singlet", "shape": "tetrahedral", "donors": {"H₂O": 4}, "free_energy_kJ_per_mol": 0}, {"form": "[Ag(H₂O)₃]⁺", "spin": "singlet", "shape": "T-shaped", "donors": {"H₂O": 3}, "free_energy_kJ_per_mol": 24}]}, "its_clusters_with_outer_waters": [{"its_form_in_this_cluster": {"form": "[Ag(H₂O)₄]⁺", "spin": "singlet", "shape": "tetrahedral", "donors": {"H₂O": 4}}, "hydrogen_bonds_given_to_the_outer_waters": 8, "hydrogen_bonds_taken_from_them": 4, "ωB97M-V_charge_on_them_e": 0.33, "B3LYP-D4_bonds_to_the_centre_Å": {"H₂O": [2.318, 2.388, 2.488, 2.581]}, "ωB97M-V_chemical_potential_less_that_with_no_outer_waters_kJ_per_mol": -4.4}, {"hydrogen_bonds_given_to_the_outer_waters": 10, "hydrogen_bonds_taken_from_them": 5, "ωB97M-V_charge_on_them_e": 0.33, "B3LYP-D4_bonds_to_the_centre_Å": {"H₂O": [2.447, 2.479, 2.513, 2.534, 2.548]}, "ωB97M-V_chemical_potential_less_that_with_no_outer_waters_kJ_per_mol": -2.5}]}, {"species": "C₃H₄N₂", "spin": "singlet", "the_ligands'_movable_protons_are_on": {"ring N": 1}, "most_positive_proton": {"on": "N", "ωB97M-V_charge_e": 0.364, "B3LYP-D4_bond_length_Å": 1.018}, "ωB97M-V_most_negative_donor's_charge_e": -0.49, "ωB97M-V_levels_eV": {"highest filled": -8.855, "lowest empty": 1.302}, "ωB97M-V_dipole_D": 5.42, "ωB97M-V_SMD_solvation_energy_kJ_per_mol": -39.2, "CCSD_T1_diagnostic": 0.0121, "B3LYP-D4_zero_point_energy_kJ_per_mol": 186.9, "symmetry_number": 1, "searched": {"relaxations by the learned potential": 132, "constitutions ranked by DFT": 1, "forms that DFT began to relax": 1}, "its_clusters_with_outer_waters": [{"hydrogen_bonds_given_to_the_outer_waters": 1, "hydrogen_bonds_taken_from_them": 1, "ωB97M-V_charge_on_them_e": -0.06, "ωB97M-V_chemical_potential_less_that_with_no_outer_waters_kJ_per_mol": 12.3}, {"hydrogen_bonds_given_to_the_outer_waters": 1, "hydrogen_bonds_taken_from_them": 2, "ωB97M-V_charge_on_them_e": -0.07, "ωB97M-V_chemical_potential_less_that_with_no_outer_waters_kJ_per_mol": 14.3}, {"hydrogen_bonds_given_to_the_outer_waters": 1, "hydrogen_bonds_taken_from_them": 2, "ωB97M-V_charge_on_them_e": -0.08, "ωB97M-V_chemical_potential_less_that_with_no_outer_waters_kJ_per_mol": 11.4}]}, {"species": "[Ag(C₃H₄N₂)(H₂O)₂]⁺", "spin": "singlet", "coordination_number": 3, "shape": "T-shaped", "opposite_each_other": ["H₂O and ring N of C₃H₄N₂"], "bonds_to_the_centre": [{"donor": "ring N of C₃H₄N₂", "B3LYP-D4_lengths_Å": [2.122], "ωB97M-V_bond_orders": [0.29]}, {"donor": "H₂O", "B3LYP-D4_lengths_Å": [2.221, 2.661], "ωB97M-V_bond_orders": [0.16, 0.04]}], "ωB97M-V_charges_e": {"Ag": 0.71, "C₃H₄N₂": 0.17, "H₂O, on average": 0.06}, "the_ligands'_movable_protons_are_on": {"ring N": 1}, "most_positive_proton": {"on": "O", "ωB97M-V_charge_e": 0.436, "B3LYP-D4_bond_length_Å": 0.971}, "ωB97M-V_levels_eV": {"highest filled": -9.284, "lowest empty": 0.463}, "ωB97M-V_dipole_D": 4.12, "ωB97M-V_SMD_solvation_energy_kJ_per_mol": -252.7, "CCSD_T1_diagnostic": 0.0121, "B3LYP-D4_zero_point_energy_kJ_per_mol": 315.1, "symmetry_number": 1, "searched": {"relaxations by the learned potential": 528, "constitutions ranked by DFT": 29, "forms that DFT began to relax": 7}, "other_forms": [{"form": "[Ag(C₃H₄N₂)(H₂O)]⁺", "spin": "singlet", "shape": "linear", "donors": {"ring N of C₃H₄N₂": 1, "H₂O": 1}, "the_ligands'_movable_protons_are_on": {"ring N": 1}, "free_energy_above_it_with_no_outer_waters_kJ_per_mol": {"ωB97M-V": -7.9, "PBE0-D3(BJ)": -9.6, "r²SCAN-D4": -6.3, "LC-ωPBE-D3(BJ)": -10.7}}], "B3LYP-D4_harmonic_wavenumbers_cm⁻¹": "26i 44 55 64 77 120 121 124 162 207 245 279 321 431 562 614 651 680 762 852 890 931 957 1076 1099 1137 1197 1281 1372 1455 1532 1576 1576 1580 3268 3283 3292 3597 3750 3765 3822 3843", "B3LYP-D4_atoms_Å": "Ag 0.000 0.000 0.000; C 3.070 0.031 -3.014; C 1.799 -0.213 -2.558; N 1.724 0.158 -1.227; C 2.924 0.617 -0.885; N 3.758 0.553 -1.942; H 3.536 -0.118 -3.985; H 0.945 -0.625 -3.088; H 3.216 0.994 0.093; O -1.589 -0.076 1.550; O -1.805 -1.108 -1.611; H -2.458 0.174 1.195; H -1.306 -1.288 -2.423; H -2.419 -0.401 -1.861; H 4.734 0.845 -1.940; H -1.433 0.531 2.292", "forms_compared_with_outer_waters": {"about": "Each is from its own search, and as DFT left it. Their free energies are by ωB97M-V and the learned potential's vibrations, and are unsure by about 10 kJ/mol. ", "forms": [{"form": "[Ag(C₃H₄N₂)(H₂O)₂]⁺", "spin": "singlet", "shape": "T-shaped", "donors": {"ring N of C₃H₄N₂": 1, "H₂O": 2}, "the_ligands'_movable_protons_are_on": {"ring N": 1}, "free_energy_kJ_per_mol": 0}, {"form": "[Ag(C₃H₄N₂)(H₂O)]⁺", "spin": "singlet", "shape": "linear", "donors": {"ring N of C₃H₄N₂": 1, "H₂O": 1}, "the_ligands'_movable_protons_are_on": {"ring N": 1}, "free_energy_kJ_per_mol": 17}]}, "its_clusters_with_outer_waters": [{"hydrogen_bonds_given_to_the_outer_waters": 4, "hydrogen_bonds_taken_from_them": 1, "ωB97M-V_charge_on_them_e": 0.23, "B3LYP-D4_bonds_to_the_centre_Å": {"ring N of C₃H₄N₂": [2.12], "H₂O": [2.171, 2.778]}, "ωB97M-V_chemical_potential_less_that_with_no_outer_waters_kJ_per_mol": 3.8}], "the_first_cluster's_B3LYP-D4_atoms_Å": "Ag 0.000 0.000 0.000; C 2.663 -2.259 -2.502; C 1.572 -2.107 -1.684; N 1.500 -0.788 -1.275; C 2.525 -0.153 -1.833; N 3.246 -1.014 -2.580; H 3.067 -3.122 -3.023; H 0.840 -2.847 -1.369; H 2.769 0.901 -1.720; O -1.344 0.739 1.537; O -1.907 -1.100 -1.693; H -2.296 0.561 1.301; H -1.701 -1.640 -2.491; H -2.875 -0.933 -1.723; H 4.082 -0.775 -3.112; H -1.157 0.183 2.336; O -1.718 -4.900 -1.924; H -2.681 -5.086 -1.968; H -1.618 -4.342 -1.117; O -1.610 -3.099 0.166; H -0.797 -2.960 0.709; H -1.668 -2.329 -0.454; O -0.688 -0.955 3.552; H -0.242 -0.612 4.341; H -1.470 -1.475 3.881; O -1.269 -2.877 -3.727; H -1.926 -2.940 -4.436; H -1.436 -3.666 -3.150; O -4.521 -5.250 -1.990; H -4.884 -5.235 -2.890; H -4.819 -6.097 -1.620; O -4.633 -0.686 -1.502; H -5.033 -1.561 -1.246; H -5.227 -0.288 -2.155; O -2.827 -2.465 4.208; H -3.479 -2.034 4.781; H -3.255 -2.509 3.312; O -5.506 -3.044 -0.516; H -4.956 -2.973 0.297; H -5.156 -3.820 -1.005; O 0.548 -2.747 1.840; H 1.313 -2.333 1.413; H 0.211 -2.074 2.478; O -3.807 -2.494 1.664; H -2.991 -2.755 1.163; H -3.878 -1.522 1.504; O -3.911 0.190 0.997; H -4.578 0.769 1.436; H -4.224 0.040 0.075; O -5.757 1.811 2.251; H -6.122 1.412 3.056; H -5.364 2.646 2.551"}], "notes_on_the_results": {"doubts": ["[Ag(H₂O)₅]⁺: It has an imaginary wavenumber of 127i cm⁻¹, which was counted as real, so it may not be a minimum."]}, "run_times": ["a search by a learned potential (OrbMol-v2, with a cheap continuum), with single points by B3LYP-D4 in C-PCM water in PySCF, 4 runs (3 to 19 atoms): 18 to 295 s each on 8 vCPUs (AMD EPYC).", "relaxation of the likeliest forms by B3LYP-D4 in C-PCM water, in PySCF, 3 runs (3 to 13 atoms): 17 to 245 s each on 4 vCPUs (AMD EPYC).", "a search by a learned potential (OrbMol-v2, with a cheap continuum), with single points and forces by B3LYP-D4 in C-PCM water in PySCF, 3 runs (16 to 22 atoms): 85 to 363 s each on 8 vCPUs (AMD EPYC, Intel Xeon).", "relaxation of the likeliest forms by B3LYP-D4 in C-PCM water, in PySCF, 3 runs (16 to 19 atoms): 109 to 548 s each on 8 vCPUs (AMD EPYC, Intel Xeon).", "vibrations by B3LYP-D4 in C-PCM water, in PySCF, 6 runs (3 to 13 atoms): 5 to 359 s each on 4 vCPUs (AMD EPYC, Intel Xeon).", "def2-TZVPD single points in PySCF, in four functionals in SMD water, and in ωB97M-V also in C-PCM and a vacuum, 10 runs (3 to 16 atoms): 11 to 339 s each on 4 vCPUs (AMD EPYC, Intel Xeon).", "vibrations by B3LYP-D4 in C-PCM water, in PySCF, 2 runs (16 atoms): 132 to 177 s each on 16 vCPUs (AMD EPYC).", "a search of outer waters by a learned potential (OrbMol-v2, with a cheap continuum), 10 runs (45 to 55 atoms): 482 to 1,082 s each on 32 vCPUs (AMD EPYC, Intel Xeon).", "relaxation with outer waters by B3LYP-D4 in C-PCM water, in PySCF, 10 runs (45 to 55 atoms): 362 to 1,160 s each on 16 vCPUs (AMD EPYC, Intel Xeon).", "def2-TZVPD single points in PySCF, in three functionals in SMD water, 10 runs (45 to 55 atoms): 519 to 1,134 s each on 16 vCPUs (AMD EPYC, Intel Xeon).", "vibrations with outer waters by B3LYP-D4 in C-PCM water, in PySCF, 9 runs (45 to 52 atoms): 1,184 to 1,834 s each on 32 vCPUs (AMD EPYC, Intel Xeon).", "a search for forms with more bound waters by a learned potential (OrbMol-v2, with a cheap continuum), with single points by B3LYP-D4 in C-PCM water in PySCF (19 atoms): 51 s on 8 vCPUs (AMD EPYC)."]}